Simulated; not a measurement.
{"formula": "MgB2", "space_group": "P6/mmm", "property": "relaxed structure and ground state", "method": {"name": "PBEsol", "program": "VASP 6.6.1", "in_general": "The crystal is relaxed with density functional theory in VASP, a plane-wave PAW code, using PBEsol, a GGA functional, with spin. DFT starts from a learned potential's guess (PET-MAD or PET-OMat) where that lies near the starting structure, and from the starting structure too where the guess goes far. A few collinear magnetic orders are tried wherever a moment survives, and the relaxation keeps the starting symmetry unless such an order lowers it. All this is at 0 K, for perfectly ordered crystals, without zero-point energy, spin–orbit coupling, a Hubbard U or long-range dispersion forces. VASP gives the energies, forces and stresses, and our own optimiser moves the atoms and the cell, with the stress corrected for the finite cutoff."}, "values": {"volume_Å3_per_atom": 9.48, "density_g_per_cm3": 2.68, "formation_energy_eV_per_atom": -0.133, "band_gap_eV": 0.0, "magnetic_order": "none"}, "structure": {"cell": {"a": 3.065, "c": 3.496}, "sites": [["Mg", "1a", 0, 0, 0], ["B", "2d", "1/3", "2/3", 0.5]], "relaxed_in": "PBEsol", "starting_structure": "a measured one from the Crystallography Open Database", "before_relaxation": {"space_group": "P6/mmm", "cell": {"a": 3.085, "c": 3.523}, "sites": [["Mg", "1a", 0, 0, 0], ["B", "2d", "1/3", "2/3", 0.5]]}}, "measured": ["Measured at an unlisted temperature: a = 3.085 Å and c = 3.523 Å (J. Appl. Chem. USSR, engl. trans. 44, 970, 1971; COD 1000026). The relaxed volume is 2.0% smaller."], "notes_on_the_results": {"notes": ["Relaxed MgB₂: space group P6/mmm, 3 atoms in the primitive cell, 9.48 Å³ per atom, 2.68 g/cm³", "Neighbours: Mg has 12 B at 2.49 Å and 6 Mg at 3.06 Å. B has 3 B at 1.77 Å and 6 Mg at 2.49 Å.", "Formation energy: −0.133 eV per atom, from hcp Mg (space group P6_3/mmc) and α-rhombohedral B (space group R-3m).", "Magnetism: no moments survive from a start with parallel spins.", "Band gap (PBEsol): none, so it is a metal. The density of states at the Fermi level, averaged over about 0.1 eV, is 0.23 per eV per atom."]}, "run_times": {"this_calculation": ["VASP, PBEsol single point (3 atoms, 6×6×6 k-mesh, spin-polarised, light settings): 5 s on 16 vCPUs (AMD EPYC).", "The learned potential PET-OMat, finite-difference Hessian to precondition DFT's relaxation, 2 runs (3 atoms): 9 s each on 4 vCPUs (AMD EPYC).", "VASP, PBEsol relaxation, 2 runs (3 atoms): 11 s (900 k-points, 3 steps) and 32 s (4,335 k-points, 4 steps) on 16 vCPUs (AMD EPYC).", "VASP, PBEsol single point with band energies (3 atoms, 1,859 k-points, bands at 288 k-points): 12 s on 16 vCPUs (AMD EPYC).", "Together these used 17 vCPU-minutes."]}}